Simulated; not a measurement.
{"formula": "NaMn(AsO4)(CO3)", "space_group": "P2_1", "property": "band gap", "method": {"name": "HSE06, without phonons or spin–orbit coupling", "program": "dft", "known_error": "In our tests on 44 magnetic insulators of 3d metals, HSE06 missed the measured gap, mostly an edge of absorption, by 0.7 eV on average, and was usually too wide."}, "notes": ["Whether the gap is direct is judged in the zone of the magnetic cell, which is twice as large as the crystal's primitive cell and folds its bands.", "Excitations within a partly filled d shell can absorb light far below this gap.", "The remaining notes are on the crystal's structure and ground state.", "r²SCAN+U can choose the wrong magnetic order, or give one to a crystal that really has none."], "caution": "The crystal's structure or ground state is in some doubt; see the notes after the results.", "structure": {"cell": {"a": 5.228, "b": 6.318, "c": 9.127, "beta": 88.89}, "sites": [["Na", "2a", 0.1907, 0, 0.2941], ["Mn", "2a", 0.2289, 0.2163, 0.8374], ["C", "2a", 0.3438, 0.2139, 0.5864], ["As", "2a", 0.2892, 0.722, 0.936], ["O", "2a", 0.1077, 0.2213, 0.6401], ["O", "2a", 0.1186, 0.7301, 0.093], ["O", "2a", 0.2184, 0.5172, 0.8254], ["O", "2a", 0.2201, 0.9227, 0.8227], ["O", "2a", 0.4032, 0.1989, 0.4574], ["O", "2a", 0.3952, 0.2114, 0.0231], ["O", "2a", 0.5051, 0.2217, 0.696]], "relaxed_in": "r²SCAN+U (U = 1.7 eV on Mn)", "starting_structure": "a calculated one from the Materials Project"}, "values": {"band_gap_eV": 3.54, "gap_type": "indirect", "least_direct_gap_eV": 3.59, "sizes_of_the_largest_moments_within_atomic_spheres_μB": {"Mn": 2.71}}, "ground_state": {"method": "r²SCAN+U", "program": "dft", "energy_above_hull_meV_per_atom": 23, "band_gap_eV": 2.36, "magnetic_order": "antiferromagnetic"}, "notes_on_the_results": {"notes": ["The remaining notes are on the crystal's structure and ground state.", "The crystal's relaxation moved far from the starting structure.", "In rougher runs, whose k-points may differ, another magnetic order lies only 1.8 meV per Mn above the one that is given, and has a gap in r²SCAN+U that is about 0.4 eV narrower."]}, "run_times": {"this_property": ["HSE06 single point with band energies (44 atoms, 12 k-points, bands at 6 k-points, spin-polarised): 2.2 min on 32 vCPUs (Intel Xeon)."]}}